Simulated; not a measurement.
{"formula": "SnO(SO4)", "space_group": "C2/c", "property": "phonon spectrum", "method": {"name": "harmonic phonons by finite displacements in r²SCAN", "program": "The DFT code for the forces and phonopy 4.13 for the dynamical matrices, with our own scripts for the force constants, their interpolation and the sums", "known_error": "In our tests of r²SCAN on insulators without moments, the highest optical frequency at Γ, without any longitudinal shift, was typically 1.3% from the measured one (91 crystals) and the entropy at 298 K 1.2% (62), with nine in ten within about 6 and 4%, but one soft polar mode was 30% too low. Those tests had phonopy's usual interpolation, and not this one, which hasn't been tested against measurement. It's least sure for the softest sound waves, which it can make too stiff or too soft, and so for the displacements, above all in layers, chains or molecules."}, "notes": ["The force constants are from frozen waves at 6 distinct wavevectors, on a superlattice that is at least 10 Å across. One further wave was calculated apart, and the interpolation doesn't use it.", "The LO–TO splitting is from Born charges and ε∞ found by perturbation theory with r²SCAN.", "The optical frequencies at Γ are without the shift of the longitudinal modes.", "The sums over the modes are given whether or not the crystal survives to each temperature, and leave out anharmonicity and thermal expansion.", "An instability between the calculated wavevectors could be missed, as could a weak one to a uniform strain.", "The Debye temperature is that of a Debye spectrum with the same mean frequency, and can lie far from the usual one, which rests on the sound waves.", "Wavevectors q are in the reciprocal axes of the conventional cell. After ≡ comes the shortest equivalent one.", "The values leave out spin–orbit coupling.", "The remaining notes are on the crystal's structure and ground state.", "The gap in r²SCAN is typically 20 to 30% too narrow, by our tests."], "values": {"has_imaginary_modes": false, "highest_frequency_cm-1": 1234, "optical_frequencies_at_gamma_cm-1": [45, 100, 106, 115, 147, 148, 166, 188, 203, 222, 236, 249, 253, 259, 277, 279, 301, 381, 415, 420, 473, 506, 521, 579, 602, 606, 608, 643, 649, 784, 850, 1027, 1034, 1085, 1085, 1094, 1113, 1115, 1156], "highest_longitudinal_frequency_at_gamma_cm-1": 1234, "frequencies_at_zone_boundary_cm-1": {"q = (1/2, 1/2, 0)": [52, 60, 88, 98, 105, 123, 137, 141, 162, 162, 188, 205, 216, 223, 228, 256, 267, 290, 299, 320, 380, 412, 423, 485, 509, 512, 587, 597, 605, 614, 645, 654, 794, 850, 1027, 1032, 1085, 1100, 1112, 1116, 1122, 1230], "q = (1/2, 1/2, 1/2)": [55, 66, 77, 106, 119, 136, 146, 149, 161, 179, 188, 190, 205, 221, 242, 259, 267, 280, 289, 302, 410, 411, 434, 436, 506, 514, 579, 599, 609, 611, 647, 655, 821, 842, 1027, 1030, 1086, 1096, 1101, 1112, 1146, 1203], "q = (0, 0, 1/2)": [60, 60, 93, 93, 99, 99, 139, 139, 173, 173, 187, 187, 229, 229, 247, 247, 276, 276, 297, 297, 415, 415, 425, 425, 512, 512, 595, 595, 606, 606, 647, 647, 837, 837, 1031, 1031, 1085, 1085, 1112, 1112, 1176, 1176], "q = (1, 0, 0) ≡ (0, 1, 0)": [62, 69, 101, 102, 112, 118, 156, 156, 161, 177, 178, 189, 204, 230, 237, 248, 269, 290, 298, 298, 376, 413, 424, 490, 512, 521, 579, 601, 607, 613, 647, 651, 785, 850, 1027, 1027, 1083, 1092, 1112, 1133, 1141, 1209], "q = (1, 0, 1/2)": [83, 83, 111, 111, 128, 128, 153, 153, 163, 163, 193, 193, 207, 207, 241, 241, 271, 271, 298, 298, 408, 408, 440, 440, 514, 514, 590, 590, 609, 609, 650, 650, 821, 821, 1027, 1027, 1090, 1090, 1117, 1117, 1175, 1175]}, "dispersion_cm-1": {"(ζ, 0, 0)": {"ζ = 0": [0, 0, 0, 45, 101, 106, 115, 147, 149, 167, 188, 222, 236, 249, 253, 259, 277, 279, 279, 350, 381, 415, 420, 473, 506, 521, 581, 602, 606, 608, 643, 653, 784, 850, 1027, 1034, 1085, 1085, 1094, 1115, 1156, 1233], "ζ = 1/2*": [58, 75, 90, 97, 113, 119, 120, 137, 162, 166, 189, 212, 213, 225, 252, 255, 283, 283, 290, 304, 380, 415, 419, 483, 511, 512, 588, 588, 609, 615, 648, 652, 794, 850, 1025, 1032, 1089, 1092, 1109, 1119, 1143, 1217], "ζ = 1": [62, 69, 101, 102, 112, 118, 156, 156, 161, 177, 178, 189, 204, 230, 237, 248, 269, 290, 298, 298, 376, 413, 424, 490, 512, 521, 579, 601, 607, 613, 647, 651, 785, 850, 1027, 1027, 1083, 1092, 1112, 1133, 1141, 1209]}, "(0, ζ, 0)": {"ζ = 0": [0, 0, 0, 45, 100, 109, 115, 147, 148, 166, 203, 210, 222, 249, 251, 253, 259, 279, 301, 321, 381, 415, 420, 497, 506, 524, 579, 602, 608, 611, 643, 649, 784, 850, 1030, 1034, 1085, 1085, 1094, 1113, 1156, 1224], "ζ = 1/2*": [39, 49, 71, 77, 105, 122, 134, 144, 162, 166, 198, 204, 205, 239, 241, 256, 262, 291, 299, 307, 380, 413, 424, 492, 509, 522, 578, 599, 608, 612, 640, 654, 785, 850, 1028, 1032, 1083, 1096, 1099, 1126, 1146, 1215], "ζ = 1": [62, 69, 101, 102, 112, 118, 156, 156, 161, 177, 178, 189, 204, 230, 237, 248, 269, 290, 298, 298, 376, 413, 424, 490, 512, 521, 579, 601, 607, 613, 647, 651, 785, 850, 1027, 1027, 1083, 1092, 1112, 1133, 1141, 1209]}, "(0, 0, ζ)": {"ζ = 0": [0, 0, 0, 45, 100, 106, 115, 147, 150, 179, 188, 222, 236, 249, 249, 259, 266, 277, 279, 303, 381, 415, 420, 473, 506, 521, 584, 602, 606, 608, 643, 649, 784, 882, 1027, 1034, 1085, 1085, 1107, 1115, 1156, 1192], "ζ = 1/4*": [30, 48, 65, 78, 104, 106, 127, 129, 164, 177, 183, 215, 233, 236, 242, 259, 273, 273, 290, 301, 392, 416, 419, 457, 508, 518, 587, 600, 606, 607, 644, 649, 801, 869, 1028, 1033, 1085, 1085, 1109, 1114, 1162, 1188], "ζ = 1/2": [60, 60, 93, 93, 99, 99, 139, 139, 173, 173, 187, 187, 229, 229, 247, 247, 276, 276, 297, 297, 415, 415, 425, 425, 512, 512, 595, 595, 606, 606, 647, 647, 837, 837, 1031, 1031, 1085, 1085, 1112, 1112, 1176, 1176]}}, "density_of_states": {"bin_width_cm-1": 100, "percent_of_modes": [9, 18, 19, 4, 8, 9, 10, 1, 4, 0, 10, 8, 1]}, "mean_frequency_cm-1": 488, "mean_frequency_by_element_cm-1": {"Sn": 196, "S": 693, "O": 506}, "debye_temperature_of_the_mean_frequency_K": 937, "widest_gap_cm-1": 130, "branch_groups": [{"branches": 20, "range_cm-1": [0, 349], "kinetic_energy_percent": {"O": 64, "Sn": 27}}, {"branches": 4, "range_cm-1": [376, 497], "kinetic_energy_percent": {"O": 90}}, {"branches": 2, "range_cm-1": [506, 524], "kinetic_energy_percent": {"O": 97}}, {"branches": 4, "range_cm-1": [578, 618], "kinetic_energy_percent": {"O": 73, "S": 26}}, {"branches": 2, "range_cm-1": [640, 657], "kinetic_energy_percent": {"O": 78, "S": 21}}, {"branches": 2, "range_cm-1": [784, 894], "kinetic_energy_percent": {"O": 91}}, {"branches": 2, "range_cm-1": [1024, 1034], "kinetic_energy_percent": {"O": 99}}, {"branches": 6, "range_cm-1": [1081, 1234], "kinetic_energy_percent": {"O": 58, "S": 42}}], "zero_point_energy_meV_per_atom": 90.8, "vibrational_free_energy_meV_per_atom": {"50 K": 91, "100 K": 89, "200 K": 80, "298 K": 65, "600 K": -12, "1000 K": -167}, "vibrational_entropy_J_per_K_mol_atoms": {"50 K": 1.4, "100 K": 4.9, "200 K": 11.8, "298 K": 17.7, "600 K": 31.0, "1000 K": 42.5}, "isochoric_heat_capacity_J_per_K_mol_atoms": {"50 K": 3.0, "100 K": 7.3, "200 K": 12.8, "298 K": 16.3, "600 K": 21.5, "1000 K": 23.5}, "isochoric_specific_heat_at_298_K_J_per_g_K": 0.494, "mean_on_site_force_constant_N_per_m": {"Sn": 434, "S": 1226, "O": 350}, "rms_displacement_along_one_axis_at_298_K_Å": {"Sn": 0.076, "S": 0.078, "O": 0.111}, "rms_displacement_along_one_axis_at_0_K_Å": {"Sn": 0.033, "S": 0.04, "O": 0.062}, "rms_displacement_by_axis_at_298_K_Å": {"Sn": {"a": 0.078, "b": 0.084, "c": 0.062}, "S": {"a": 0.076, "b": 0.08, "c": 0.084}, "O": {"a": 0.101, "b": 0.115, "c": 0.109}}}, "structure": {"cell": {"a": 6.978, "b": 8.288, "c": 7.085, "beta": 115.76}, "sites": [["Sn", "4a", 0, 0, 0], ["S", "4e", 0, 0.3361, 0.25], ["O", "4e", 0, 0.9103, 0.25], ["O", "8f", 0.0891, 0.2345, 0.1355], ["O", "8f", 0.1696, 0.4394, 0.4004]], "relaxed_in": "r²SCAN", "starting_structure": "a calculated one from the Alexandria database"}, "ground_state": {"method": "r²SCAN", "program": "dft", "energy_above_hull_meV_per_atom": 24, "magnetic_order": "none"}, "notes_on_the_results": {"notes": ["For the interpolation, each force constant, apart from the dipoles' part, which is summed by Ewald's method, is shared among its pair's periodic images, with weights that fall as the seventh power of their distance, and the shares are then adjusted to meet Born and Huang's conditions of rotational invariance and zero stress. That leaves the modes at the superlattice's own wavevectors as they were calculated.", "Calculated apart, the lowest mode is 30 cm⁻¹ at q = (0, 1/3, 0), where the interpolation gives 24.", "The zone's boundary is listed only where a wave doubles the cell. The softest mode there has 57% of its kinetic energy on Sn and 34% on O.", "The dispersion's lines are in the reciprocal axes of the conventional cell, and run from Γ up to the wave that doubles the primitive cell. A point with * is interpolated, which is least sure for the lowest branches, and can make a real mode imaginary, or an imaginary one real. At ζ = 0 the longitudinal modes have their shift for that direction."]}, "run_times": {"this_property": ["r²SCAN single point, 28 runs (14 atoms): from 11 s to 22 s (both of those: 64 k-points) on 4 vCPUs (AMD EPYC), summing to 7.7 min.", "r²SCAN single point, 92 runs: from 6 s (28 atoms, 32 k-points) to 30 s (84 atoms, 12 k-points) on 16 vCPUs, summing to 20 min.", "r²SCAN DFPT permittivity and Born charges with their ground state (14 atoms, 63 k-points, further k-points of its own for the field's response): 14 s on 16 vCPUs (AMD EPYC).", "phonopy, phonon spectrum and thermal properties from given force constants (14 atoms): 6 s on 4 vCPUs (AMD EPYC).", "phonopy, phonon spectrum and thermal properties from given force constants (14 atoms): 32 s on 1 vCPU (Intel Xeon).", "phonopy, phonon density of states from given force constants (14 atoms): 11 s on 1 vCPU (Intel Xeon).", "phonopy, phonon dispersion from given force constants (14 atoms): 1 s on 1 vCPU (Intel Xeon).", "Together these used 5.9 vCPU-hours."]}}